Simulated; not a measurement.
{"formula": "LiGaTe2", "space_group": "I-42d", "property": "relaxed structure and formation energy", "method": {"name": "r²SCAN+rVV10", "program": "dft", "known_error": "On compounds with a large volume per atom in our tests, it missed measured formation enthalpies by 0.06 eV per atom and volumes by 1.7% on average. Its competing phases and elements may have used one too. Put on one zero, their energies agreed within 0.13 meV per atom in nine of ten, but about one magnetic run in fifty ended in another state."}, "notes": ["A learned potential took the relaxation's first steps, and DFT finished it. No distortion of lower symmetry was looked for, except any that an order of spins or orbitals brings, so the crystal may be unstable against one.", "The values with spin–orbit coupling rest on a further run, with no atom moved. All the others leave it out.", "The hull is built from a list of measured and predicted phases of these elements, in the same method. Most of those were relaxed by a learned potential and then loosely by DFT, which in a few left the potential's cell as it was.", "The formation energy is relative to bcc Li, α-Ga and trigonal Te.", "The gap in r²SCAN+rVV10 is typically 20 to 30% too narrow, by our tests.", "With spin–orbit coupling a gap in r²SCAN+rVV10 is usually too narrow, so it needn't be nearer the real one than the gap without."], "structure": {"cell": {"a": 6.335, "c": 11.754}, "sites": [["Li", "4a", 0, 0, 0], ["Ga", "4b", 0, 0, 0.5], ["Te", "8d", 0.2654, 0.25, 0.125]], "relaxed_in": "r²SCAN+rVV10", "before_relaxation": {"source": "a calculated one from the Materials Project", "space_group": "I-42d", "cell": {"a": 6.357, "c": 11.859}, "sites": [["Li", "4a", 0, 0, 0], ["Ga", "4b", 0, 0, 0.5], ["Te", "8d", 0.2661, 0.25, 0.125]]}}, "values": {"formation_energy_eV_per_atom": -0.716, "energy_above_hull_meV_per_atom": 0, "cohesive_energy_eV_per_atom": 3.13, "band_gap_eV": 2.02, "gap_is_direct": false, "least_direct_gap_eV": 2.23, "density_g_per_cm3": 4.67, "volume_Å3_per_atom": 29.48, "magnetic_order": "none", "formation_energy_with_spin_orbit_eV_per_atom": -0.709, "band_gap_with_spin_orbit_eV": 1.8, "least_direct_gap_with_spin_orbit_eV": 1.99, "dimensions_of_bonding": 3, "is_polar": false, "nearest_neighbours_Å": {"Ga–Te": 2.62, "Li–Te": 2.74}, "neighbours": {"Li": "4 Te at 2.74 Å [LiTe₄ tetrahedron, angles 107 to 115°]", "Ga": "4 Te at 2.62 Å [GaTe₄ tetrahedron]", "Te": "2 Ga at 2.62 Å and 2 Li at 2.74 Å"}, "lowest_mixture_of_other_formulas": [{"formula": "LiGa3Te5", "space_group": "R3", "share_of_atoms": 0.75, "formation_energy_eV_per_atom": -0.535, "structure_is_from": "the Materials Project"}, {"formula": "Li2Te", "space_group": "Fm-3m", "share_of_atoms": 0.25, "formation_energy_eV_per_atom": -1.178, "structure_is_from": "the Materials Project"}], "energy_above_that_mixture_meV_per_atom": -20}, "measured": ["The measured band gap is 2.41 eV, at an unstated temperature, taken here to be of the form with space group I-42d (quoted by Atuchin et al., RSC Advances, 2018).", "The measured melting point is 940 K, by thermal analysis (Vasilyeva et al., Journal of Physical Chemistry C, 2017).", "The measured linear thermal expansion is 9.8 × 10⁻⁶/K, from 303 to 563 K, by x-ray diffraction, on a powder (Atuchin et al., RSC Advances, 2018). Expansion usually quickens as a crystal warms, so a value that takes in higher temperatures tends to lie above the one at 300 K.", "The measured linear thermal expansion is −8.6 × 10⁻⁶/K, along c, from 303 to 563 K, by x-ray diffraction, on a powder (Atuchin et al., RSC Advances, 2018). Expansion usually quickens as a crystal warms, so a value that takes in higher temperatures tends to lie above the one at 300 K.", "The measured linear thermal expansion is 19.1 × 10⁻⁶/K, in the basal plane, from 303 to 563 K, by x-ray diffraction, on a powder (Atuchin et al., RSC Advances, 2018). Expansion usually quickens as a crystal warms, so a value that takes in higher temperatures tends to lie above the one at 300 K.", "A measured gap includes the effects of vibrations and of spin–orbit coupling, which usually narrow it, and an optical one is lower again by the exciton's binding. Where the gap is indirect, a value that isn't said to be direct or indirect may be the lowest direct gap.", "Measured: band gap 2.41 eV (chalcopyrite, single crystal, 298 K).", "Measured: band gap 2.31 eV (chalcopyrite).", "Measured: band gap 2.41 eV."], "notes_on_the_results": {"notes": ["Through its 4 Te, Li shares corners with 4 Li (Li–Te–Li 104°) and 8 Ga. Through its 4 Te, Ga shares corners with 8 Li and 4 Ga (Ga–Te–Ga 111°).", "Another structure of this formula, one built by analogy with a form of LiGaSe₂, in space group Pna2_1, lies 4 meV per atom above the crystal, which counts as a tie, and has nearly the same volume.", "The relaxed crystal is itself among the listed phases, one from the Materials Project, and the Materials Project or the COD lists a sample in its space group.", "No moments survive from a start with parallel spins.", "The band gap is indirect, from Γ to the zone-boundary point k = (0, 0, 1). The least direct gap lies at Γ. Here k is in the reciprocal axes of the conventional cell."]}, "run_times": {"relaxation_and_ground_state": ["r²SCAN+rVV10 single point, 3 runs (8 atoms): from 4 s (3×3×3 k-mesh) to 19 s (200 k-points) on 4 vCPUs, summing to 32 s.", "r²SCAN+rVV10 relaxation (8 atoms, 36 k-points, 6 steps): 9 s on 4 vCPUs (Intel Xeon 6975P-C).", "r²SCAN+rVV10 single point with band energies (8 atoms, 36 k-points, bands at 49 k-points): 14 s on 16 vCPUs (Intel Xeon).", "r²SCAN+rVV10 single point with band energies (8 atoms, 36 k-points, bands at 24 k-points): 9 s on 4 vCPUs (Intel Xeon 6975P-C).", "r²SCAN+rVV10+SOC single point with band energies, 2 runs (8 atoms, 3×3×3 k-mesh): 21 s (with a search for the band edges over many further k-points) and 23 s (bands at 8 k-points) on 4 vCPUs (Intel Xeon).", "Together these used 10 vCPU-minutes."]}}